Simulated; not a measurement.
{"formula": "Cs2AgF4", "space_group": "Cmce", "property": "relaxed structure and ground state", "method": {"name": "BLYP", "program": "dft", "in_general": "The crystal is relaxed with density functional theory in a plane-wave PAW code, using BLYP, a GGA functional, with spin. DFT starts from a learned potential's guess (PET-MAD or PET-OMat) where that lies near the starting structure, and from the starting structure too where the guess goes far. A few collinear magnetic orders are tried wherever a moment survives, and the relaxation keeps the starting symmetry unless such an order lowers it. All this is at 0 K, for perfectly ordered crystals, without zero-point energy, spin–orbit coupling, a Hubbard U or long-range dispersion forces.", "caveats": ["An early structure has it in I4/mmm. This is the accepted orthorhombic one, with long and short Ag–F bonds in each layer."]}, "structure": {"cell": {"a": 14.622, "b": 6.752, "c": 6.752}, "sites": [["Cs", "8d", 0.3581, 0, 0], ["Ag", "4a", 0, 0, 0], ["F", "8d", 0.1494, 0, 0], ["F", "8f", 0, 0.2249, 0.2249]], "relaxed_in": "BLYP", "starting_structure": "a calculated one from the Materials Project", "before_relaxation": {"space_group": "Cmce", "cell": {"a": 14.291, "b": 6.435, "c": 6.434}, "sites": [["Cs", "8d", 0.3566, 0, 0], ["Ag", "4a", 0, 0, 0], ["F", "8d", 0.1494, 0, 0], ["F", "8f", 0, 0.2325, 0.2307]]}}, "values": {"volume_Å3_per_atom": 23.8, "density_g_per_cm3": 4.48, "formation_energy_eV_per_atom": -2.181, "band_gap_eV": 0.42, "least_direct_gap_eV": 1.19, "magnetic_order": "ferromagnetic", "net_spin_moment_μB_per_formula_unit": 1.0, "largest_atomic_spin_moment_μB": 0.51}, "notes_on_the_results": {"notes": ["Relaxed Cs₂AgF₄: space group Cmce, 14 atoms in the primitive cell, 23.80 Å³ per atom, 4.48 g/cm³", "Neighbours: Cs has 9 F (1 at 3.05, 4 at 3.17 and 4 at 3.38 Å). Ag has 6 F (2 at 2.15, 2 at 2.18 and 2 at 2.63 Å) [AgF₆ octahedron, uneven bonds]. F1 has 1 Ag at 2.18 Å and 5 Cs (1 at 3.05 and 4 at 3.38 Å). F2 has 2 Ag at 2.15 and 2.63 Å (180° apart) and 4 Cs at 3.17 Å. The shortest Cs–Ag distance is 3.96 Å.", "DFT ends in this structure both from the starting structure and from a learned potential's guess.", "Formation energy: −2.181 eV per atom, from bcc Cs (space group Im-3m), fcc Ag (space group Fm-3m) and F₂ molecules.", "Magnetism: undecided, since the lowest states are too close to rank with confidence. One has opposed spins and no net moment, and the results here are for another, which is ferromagnetic, with a net moment of 1.00 μB per formula unit (μ₀M = 0.070 T). The moments within atomic spheres, whose radii are about 0.4 of each atom's shortest bond and so grow with it, are Ag 0.51, F1 0.12, F2 0.12 μB.", "This is the lowest state found from nine collinear starts. On the structure relaxed from parallel spins, rougher runs with fewer k-points give the states these energies in meV per Ag, by the share of Ag–Ag pairs that are opposed: parallel, 0; none at 4.77 Å, none at 6.75 Å and all at 8.05 Å, 0.0; half at 4.77 Å, half at 6.75 Å and none at 8.05 Å, +2.0; half at 4.77 Å, half at 6.75 Å and half at 8.05 Å, +2.0; all at 4.77 Å, none at 6.75 Å and all at 8.05 Å, +14.4. With the full k-points, and relaxed only where that promised a gain, the best other state lies within 0.1 meV per Ag of it. In the rougher runs, an opposed order at +2.0 meV per Ag has a gap in BLYP that is 0.20 eV wider than parallel spins'. The list leaves out further states, from +2.0 up.", "Band gap (BLYP): 0.42 eV, from the top of the valence bands at Γ in the majority spin to the bottom of the conduction bands at the zone-boundary point k = (1, 0, 0.5) in the other. The least direct gap within one spin is 1.19 eV, at a point near k = (0, 0.27, 0.17). Here k is in the reciprocal axes of the conventional cell."]}, "run_times": {"this_calculation": ["BLYP single point, 14 runs: from 9 s (14 atoms, 36 k-points, light settings) to 27 s (28 atoms, 24 k-points, spin-polarised, light settings) on 4 vCPUs, summing to 4.0 min.", "BLYP single point, 5 runs (spin-polarised): from 7 s (28 atoms, 18 k-points, light settings) to 69 s (28 atoms, 80 k-points) on 16 vCPUs (AMD EPYC), summing to 2.0 min.", "BLYP relaxation, 2 runs (14 atoms, spin-polarised): 11 s (72 k-points, 4 steps) and 13 s (144 k-points, 8 steps) on 16 vCPUs.", "BLYP relaxation (14 atoms, 36 k-points, spin-polarised, 5 steps): 18 s on 4 vCPUs (Intel Xeon).", "BLYP single point with band energies, 2 runs (14 atoms, 160 k-points, spin-polarised): 18 s (bands at 82 k-points) and 18 s (bands at 86 k-points) on 16 vCPUs (Intel Xeon).", "Together these used 66 vCPU-minutes."]}}